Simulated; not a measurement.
{"formula": "Ce2Ir5B2", "space_group": "R-3m", "property": "electric field gradients and quadrupole couplings", "method": {"name": "r²SCAN", "program": "dft", "known_error": "These runs use the DFT code's usual PAW data, as the ground state did."}, "notes": ["The gradients are for atoms at rest. Vzz is the tensor's principal value of largest size. A coupling is the size of eQVzz/h, for the isotope's tabulated quadrupole moment Q (Stone, IAEA, INDC(NDS)-0833, 2021). A site's number counts its element's sites in the structure's order.", "Spin–orbit coupling is left out, which can move the gradients at and beside Ce and Ir. In our tests it moved some heavy elements' by next to nothing, and Bi's in Bi₂Se₃ by over half.", "The gradients are those of the magnetic state, whose order, uneven filling of the orbitals or slight distortion can give a site a gradient or an asymmetry that the structure's symmetry forbids. Where it makes a site's atoms differ, the largest is given. An NQR line leaves out the hyperfine field of that order, which would split it.", "The remaining notes are on the crystal's structure and ground state.", "r²SCAN leaves the 4f electron of trivalent Ce at the Fermi level, which can make an insulator a metal. A partly filled 4f shell has several states in r²SCAN, and a calculation can end in one that is up to 0.1 eV per atom above the lowest.", "r²SCAN can give a metal moments that are too large, or that the real one lacks, and can choose the wrong order."], "caution": "The crystal's structure or ground state is in some doubt; see the notes after the results.", "values": {"sites": {"Ce1": {"Vzz_1e21_V_per_m2": null}, "Ce2": {"Vzz_1e21_V_per_m2": null}, "Ir1": {"Vzz_1e21_V_per_m2": -17.6, "asymmetry": 0.0, "Vzz_axis": "along c", "isotope": "191Ir", "quadrupole_coupling_size_MHz": 347, "highest_NQR_line_MHz": 174}, "Ir2": {"Vzz_1e21_V_per_m2": -7.99, "asymmetry": 0.32, "Vzz_axis": "at 37° to its shortest bond (to B)", "isotope": "191Ir", "quadrupole_coupling_size_MHz": 158, "highest_NQR_line_MHz": 80.2}, "Ir3": {"Vzz_1e21_V_per_m2": -15.0, "asymmetry": 0.47, "Vzz_axis": "at 57° to its shortest bond (to B)", "isotope": "191Ir", "quadrupole_coupling_size_MHz": 296, "highest_NQR_line_MHz": 154}, "B1": {"Vzz_1e21_V_per_m2": -0.13, "asymmetry": 0.0, "isotope": "11B", "quadrupole_coupling_size_MHz": 0.132, "highest_NQR_line_MHz": 0.066}, "B2": {"Vzz_1e21_V_per_m2": 0.04}}}, "structure": {"cell": {"a": 5.492, "c": 31.444}, "sites": [["Ce", "6c", 0, 0, 0.3476], ["Ce", "6c", 0, 0, 0.4499], ["Ir", "3a", 0, 0, 0], ["Ir", "9d", 0.5, 0, 0.5], ["Ir", "18h", 0.164, 0.836, 0.929], ["B", "6c", 0, 0, 0.1177], ["B", "6c", 0, 0, 0.2167]], "relaxed_in": "r²SCAN", "starting_structure": "a measured one from the Crystallography Open Database"}, "ground_state": {"method": "r²SCAN", "program": "dft", "energy_above_hull_meV_per_atom": 0, "magnetic_order": "ferromagnetic", "kind_of_order_is_decided_in_this_method": false}, "notes_on_the_results": {"notes": ["In 10²¹ V/m², Vzz comes out as −0.29 (asymmetry 0.00) at Ce1 and +23.4 (asymmetry 0.00) at Ce2. That isn't given as a value, since the f shell may be partly filled, and this calculation can't be relied on for which of its orbitals are filled.", "By Löwdin's projections in the DFT code, Ir1's d orbitals hold 7.86 electrons, and dxy + dx²−y² − (dxz + dyz)/2 − dz² is +0.13, with z along the axis of Vzz; Ir2's d orbitals hold 7.83 electrons, and dxy + dx²−y² − (dxz + dyz)/2 − dz² is +0.23, with z along the axis of Vzz; Ir3's d orbitals hold 7.87 electrons, and dxy + dx²−y² − (dxz + dyz)/2 − dz² is +0.22, with z along the axis of Vzz. These counts move charge from anions to cations, so they compare only between sites with like neighbours, and to about 0.03 electron. A positive imbalance makes Vzz more positive, but uneven p orbitals, which aren't counted, often outweigh it.", "The gradient at Ir1, Ir2 and Ir3 is less sure than the known error says.", "At B1 and B2, a coarser mesh of k-points may change the gradient by up to a quarter, or by 0.04 × 10²¹ V/m² where it is small.", "At B2 the asymmetry comes out as 0.00, and 11B's coupling and highest NQR line as 0.036 and 0.018 MHz. Only Vzz is given as a value, and it shows only that the gradient is near zero, since in a metal so small a one may be mostly the k-mesh's noise.", "The remaining notes are on the crystal's structure and ground state.", "The magnetic order is undecided, since the lowest states are too close to rank with confidence."]}, "run_times": {"this_property": ["r²SCAN single point with electric field gradients (18 atoms, 722 k-points, spin-polarised): 2.8 min on 16 vCPUs (Intel Xeon).", "r²SCAN single point with electric field gradients on a coarser k-mesh as a check (18 atoms, 392 k-points, spin-polarised): 5.8 min on 4 vCPUs (Intel Xeon).", "r²SCAN single point (18 atoms, 392 k-points, spin-polarised): 89 s on 16 vCPUs (AMD EPYC).", "Together these used 91 vCPU-minutes."]}}